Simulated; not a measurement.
{"film": "amorphous In–Ga–Zn oxide (In:Ga:Zn = 4:2:3)", "defect": "two H in an oxygen vacancy", "method": "Plane-wave PAW DFT in VASP 6.6.1, with the potentials In_d, Ga_d_GW, Zn, O and H, at 450 eV, in a periodic amorphous cell of about 72 metal atoms, made self-consistent at the one k-point (¼, ¼, ¼). Each run begins with a rough one in PBEsol, which in a charged cell gives a BRMIX warning, as it starts from neutral atoms. Every run is a single point at a structure that r²SCAN relaxed in our DFT code, in a cell that a learned potential had quenched. A defect's structure is a minimum from a search about one site. It needn't be the lowest there, nor its charge the stable one. The cell has one defect for about 100 O, and a uniform background cancels any charge. Its O are matched to the perfect film's by the least movement, which also names any vacant site, and a distance from the defect is from the nearest of that site and its H. r²SCAN and LAK are meta-GGAs, and HSE06 is a screened hybrid. A quadrupole coupling, as NMR sees it, is C_Q = eQV_zz/h, where V_zz is the largest principal value in size of the electric field gradient at the nucleus, with the atoms at rest and no spin. η is that tensor's asymmetry, from 0 to 1, and near 1 the sign of C_Q means little. Q is 2.85783 for ²H, −25.58 for ¹⁷O, 772 for ¹¹⁵In, 107 for ⁷¹Ga and 122 for ⁶⁷Zn, in mb (Pyykkö, Mol. Phys. 116, 1328, 2018), the last good to 8%. The cores are frozen, so their polarisation is left out. The atoms described are any H, any hydroxyl's O, the nearest metal to any H on metal and, where electrons are trapped, the nearby metal or pair of metals whose spheres gain most s electrons in r²SCAN. Beside an H, those must also match the metals that hold the electrons in our DFT code. If that leaves no O or no metal, the most changed one is added, which is that within 4 Å whose 1s level the defect moves most, up or down. In, Ga and Zn count as bonded to O within 2.65, 2.35 and 2.5 Å, and to H within 2.45, 2.2 and 2.25, and H to O within 1.3.", "film's_making": "The film is modelled by 6 cubic, periodic and stoichiometric cells of 168 atoms, with no surface and no hydrogen of their own. A learned potential cooled each from a melt, at 10 K/ps from 1,900 to 700 K, at no pressure. 2 more of this film's cells were dropped for beginning to crystallise. r²SCAN relaxed the cells to zero pressure, though a cube keeps a shear stress of about 1 GPa, and aged them: it put a vacancy (neutral, and +2) or a proton at each O, or a hydride beside each metal atom, relaxed, undid that and relaxed again, and kept any form that was over 0.04 eV lower with no O–O or metal–metal bond. A wider search can still find lower ones. A sputtered or ALD film isn't made so, and its structure may differ.", "known_errors": "Against PySCF's r²SCAN with all electrons in 11 small molecules, the gradients at In, Ga and Zn were on average 10 to 12% too small with the usual potentials, and 2 to 4% with semicore ones, which free the next s and p shells. With either they were about 4% too small at O, and 3% too large at H. In four cells of amorphous InGaZnO₄, semicore potentials raised In's by 10%, Ga's by 9% and Zn's by 4%. No value here is corrected for that. In five defects' cells with the usual potentials, a cutoff of 600 eV or four k-points moved an element's in r²SCAN by under 1% on average. No larger cell was tried, and no second code has repeated a film.", "lab_check": "Against seven measured couplings of Zn, Ga and O in crystalline oxides and hydroxides, r²SCAN's median miss was 20%, which misses our bar of 15%, LAK's 20% and HSE06's 18%. r²SCAN's were 20 to 26% too small at three Ga, 43% at the one Zn, and up to 17% too large at three O. With semicore potentials, which we tried afterwards, its median miss was 18%. We found none at In or H, or in a film.", "series": "Quadrupole couplings: pairs of H in oxygen vacancies in amorphous In–Ga–Zn oxide (In:Ga:Zn = 4:2:3)", "cell": {"name": "cell 4, site 127", "atoms_with_no_defect": "In32 Ga16 Zn24 O96", "side_Å": 12.96, "film's_density_g/cm³": 6.04}, "charge": "0", "hydrogen_is": "two H on metals", "metals_about_the_vacant_site_in_the_perfect_film": "In3Zn", "atoms_within_4_Å_of_the_defect_or_described_below,_by_their_numbers_in_this_cell,_xyz_in_Å": "the vacant site: -0.31 -1.26 -0.42; H 167: 0.00 0.00 0.00; H 168: -0.76 -1.70 -1.09; In 15: 0.26 -3.11 -1.57; In 4: 1.75 -0.48 -0.28; Ga 32: 0.22 1.37 1.25; Zn 66: -2.33 -0.65 -0.46; O 141: -0.38 -0.01 2.40; O 81: -0.56 2.40 -0.16; In 20: -0.41 -2.16 1.90; O 140: -2.38 -2.23 0.76; Zn 52: -0.60 1.42 -2.02; O 156: 2.07 1.15 1.10; O 154: 1.01 0.23 -2.41; O 161: -0.36 -2.60 -3.62; O 158: -0.41 -3.85 0.54; O 104: -2.26 0.42 -2.07; O 112: 2.17 -2.49 -0.93; O 73: 1.68 -1.80 1.56; O 76: -1.68 -4.38 -1.85; Ga 44: -2.30 -3.99 -0.05; O 117: -2.77 0.59 1.10; Ga 39: -2.01 -3.41 -3.46; Zn 59: 0.40 -0.81 -4.03; Zn 69: -2.57 2.36 0.43; O 144: -3.40 -2.22 -3.37; O 100: -4.36 -0.87 -0.78; O 143: 0.25 2.45 2.80; O 121: 3.70 -0.16 -0.98; Ga 41: 2.79 -3.19 0.84; In 2: -2.98 -0.28 -3.97; O 77: 1.26 -4.87 -2.23; In 7: -2.50 -0.20 3.07", "nuclei": [{"nucleus": "²H of atom 167", "is": "an H on metal", "neighbours_(and_how_many_O_each_metal_has)": "In at 1.84 Å (5 O), Ga at 1.87 Å (4 O); nearest O at 2.43 and 2.47 Å; H at 2.16 Å", "C_Q_MHz": {"r²SCAN": 0.033, "LAK": 0.035, "HSE06": 0.034}, "η": {"r²SCAN": 0.9, "LAK": 0.88, "HSE06": 0.96}}, {"nucleus": "²H of atom 168", "is": "an H on metal", "neighbours_(and_how_many_O_each_metal_has)": "In at 1.81 Å (5 O), Zn at 1.99 Å (4 O); nearest O at 2.52 and 2.71 Å; H at 2.16 Å", "C_Q_MHz": {"r²SCAN": 0.056, "LAK": 0.058, "HSE06": 0.059}, "η": {"r²SCAN": 0.07, "LAK": 0.07, "HSE06": 0.07}}, {"nucleus": "¹⁷O of atom 140", "is": "the most changed O within 4 Å", "neighbours_(and_how_many_O_each_metal_has)": "Ga at 1.93 Å (5 O), Zn at 2.01 Å (4 O), In at 2.17 Å (6 O), In at 2.28 Å (5 O)", "from_the_defect_Å": 2.52, "in_the_perfect_film": "Ga at 1.89 Å (5 O), Zn at 2.08 Å (5 O), In at 2.10 Å (6 O), In at 2.26 Å (6 O)", "moved_from_there_Å": 0.16, "in_the_perfect_film_in_r²SCAN": {"C_Q_MHz": 2.67, "η": 0.86}, "C_Q_MHz": {"r²SCAN": 2.11, "LAK": -2.02, "HSE06": 2.24}, "η": {"r²SCAN": 0.94, "LAK": 1.0, "HSE06": 0.79}}, {"nucleus": "¹¹⁵In of atom 4", "is": "the nearest metal to an H on metal", "neighbours": "O at 2.10, 2.16, 2.16, 2.27 and 2.36 Å; H at 1.84 Å; nearest metal Ga at 2.85 Å", "from_the_defect_Å": 1.84, "in_the_perfect_film": "O at 2.03, 2.11, 2.13, 2.17, 2.30 and 2.33 Å; nearest metal Ga at 3.09 Å", "moved_from_there_Å": 0.17, "in_the_perfect_film_in_r²SCAN": {"C_Q_MHz": 272, "η": 0.62}, "C_Q_MHz": {"r²SCAN": -260, "LAK": -262, "HSE06": -271}, "η": {"r²SCAN": 0.88, "LAK": 0.86, "HSE06": 0.88}}, {"nucleus": "¹¹⁵In of atom 15", "is": "the nearest metal to an H on metal", "neighbours": "O at 2.11, 2.13, 2.20, 2.33 and 2.34 Å; H at 1.81 Å; nearest metal Ga at 2.97 Å", "from_the_defect_Å": 1.81, "in_the_perfect_film": "O at 2.11, 2.14, 2.16, 2.21, 2.21 and 2.34 Å; nearest metal Ga at 3.02 Å", "moved_from_there_Å": 0.12, "in_the_perfect_film_in_r²SCAN": {"C_Q_MHz": 93, "η": 0.54}, "C_Q_MHz": {"r²SCAN": -284, "LAK": -286, "HSE06": -297}, "η": {"r²SCAN": 0.87, "LAK": 0.85, "HSE06": 0.85}}], "other_atoms_within_4_Å": {"columns": "the atom (and its neighbours), its distance from the defect in Å, C_Q in MHz in the perfect film in r²SCAN, the same here in r²SCAN, LAK and HSE06, and η here in r²SCAN", "rows": ["Ga 32 (4 O and 1 H, was 4 O) 1.87 16.7 -7.2 -7.2 -7.5 0.73", "Zn 66 (4 O and 1 H, was 5 O) 1.99 19.3 -21.2 -21.8 -22.5 0.45", "O 141 (In2Ga2) 2.43 2.94 2.70 2.58 2.79 0.70", "O 81 (InGaZn2) 2.47 -2.13 -2.09 -2.03 -2.20 0.83", "In 20 (5 O, was 6 O) 2.49 -281 350 347 367 0.71", "Zn 52 (4 O) 2.55 14.7 13.7 13.8 13.9 0.58", "O 156 (In2GaZn, was InGaZn) 2.61 3.56 2.13 2.03 2.27 0.85", "O 154 (In2Zn2) 2.62 3.12 2.93 2.82 2.97 0.13", "O 161 (InGaZn) 2.71 5.05 -4.75 -4.56 4.86 0.97", "O 158 (In2GaZn) 2.72 1.84 -2.02 -1.98 -2.10 0.62", "O 104 (InZn3) 2.78 3.09 3.22 3.00 3.35 0.86", "O 112 (In3Ga) 2.82 2.01 -1.67 -1.61 -1.70 0.68", "O 73 (In2Ga2) 2.86 1.95 1.78 1.69 1.85 0.69", "O 76 (In2Ga2) 2.94 3.46 3.76 3.52 3.85 0.40", "Ga 44 (5 O) 2.95 13.2 13.1 13.1 13.5 0.28", "O 117 (InZn2) 3.04 4.09 4.41 4.11 4.56 0.70", "Ga 39 (4 O) 3.18 17.2 -15.5 -15.4 -16.2 0.99", "Zn 59 (4 O) 3.28 15.4 15.5 15.9 15.9 0.60", "Zn 69 (4 O) 3.52 -19.7 -20.7 -21.0 -21.8 0.33", "O 144 (In2Ga) 3.53 4.90 5.14 4.81 5.40 0.17", "O 100 (In2Zn2) 3.70 3.12 3.24 3.05 3.40 0.71", "O 143 (Ga3) 3.73 4.43 4.75 4.43 4.97 0.34", "O 121 (In4) 3.83 -3.40 -3.27 -3.12 -3.43 0.32", "Ga 41 (5 O) 3.87 7.4 8.6 8.7 8.9 0.67", "In 2 (5 O) 3.90 -103 -128 -128 -134 0.42", "O 77 (In2Zn2) 3.94 -2.35 -2.07 -1.92 -2.17 0.60", "In 7 (6 O) 3.97 -130 -115 -113 -121 0.82"]}, "run_times": ["r²SCAN ground state, with core levels and field gradients, in VASP, 2 runs (168 to 169 atoms): 431 to 715 s each on 16 vCPUs (AMD EPYC).", "LAK ground state, with core levels and field gradients, in VASP (169 atoms): 886 s on 16 vCPUs (Intel Xeon).", "HSE06 ground state, with core levels and field gradients, in VASP (169 atoms): 3,464 s on 16 vCPUs (AMD EPYC)."]}